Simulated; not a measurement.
{"formula": "Ba3SrIr", "space_group": "Cc", "property": "Mössbauer parameters", "of": {"nucleus": "193Ir"}, "method": {"name": "r²SCAN+rVV10", "program": "dft", "known_error": "These runs use the DFT code's usual PAW data, as the ground state did."}, "notes": ["The hyperfine field rests on the calculated magnetic order, leaves out its orbital and dipolar parts, which can be as large, and isn't given as a value. It has hardly been tested at this nucleus, and may be several times off.", "Spin–orbit coupling is left out, which can move the gradients at and beside Ir. In our tests it moved some heavy elements' by next to nothing, and Bi's in Bi₂Se₃ by over half.", "The gradients are those of the magnetic state, whose order, uneven filling of the orbitals or slight distortion can give a site a gradient or an asymmetry that the structure's symmetry forbids."], "caution": "The crystal's structure or ground state is in some doubt; see the notes after the results.", "structure": {"cell": {"a": 8.76, "b": 17.565, "c": 7.759, "beta": 124.01}, "sites": [["Ba", "4a", 0, 0.0662, 0], ["Ba", "4a", 0.004, 0.1952, 0.5302], ["Ba", "4a", 0.4839, 0.1904, 0.4692], ["Sr", "4a", 0.4808, 0.0657, 1.0001], ["Ir", "4a", 0.2349, 0.1801, 0.9989]], "relaxed_in": "r²SCAN+rVV10", "starting_structure": "a calculated one from the Alexandria database"}, "values": {"sites": {"Ir": {"isomer_shift_mm_per_s": 3.15, "quadrupole_splitting_mm_per_s": -1.06, "Vzz_1e21_V_per_m2": -6.39, "asymmetry": 0.7, "Vzz_axis": "at 88° to its shortest bond (to Ba)", "contact_hyperfine_field_T": null}}}, "ground_state": {"method": "r²SCAN+rVV10", "program": "dft", "energy_above_hull_meV_per_atom": 14, "magnetic_order": "ferromagnetic", "kind_of_order_is_decided_in_this_method": false}, "notes_on_the_results": {"notes": ["The parameters are for atoms at rest. Velocities are for the γ ray of 73 keV. The splitting has the sign of eQVzz, for the ground level's tabulated quadrupole moment Q of +751 mb (Stone, IAEA, INDC(NDS)-0833, 2021).", "At Ir the calculation gives a contact hyperfine field of +7.5 T, counted as positive along the crystal's net spin moment.", "The isomer shift is against Ir metal, from the density at the nucleus by a straight line that is fitted to the measured shifts of 7 sites. So few sites make the known error itself unsure, and five of them are complex ions, which we calculated in salts of our own choice.", "The remaining notes are on the crystal's structure and ground state.", "The magnetic order is undecided, since no order with opposed spins was tried. DFT often gives a metal weak moments that the real one lacks, so this one's may not be real."]}, "run_times": {"this_property": ["r²SCAN+rVV10 single point with electric field gradients (10 atoms, 880 k-points, spin-polarised): 20 min on 16 vCPUs (Intel Xeon).", "r²SCAN+rVV10 single point with electric field gradients on a coarser k-mesh as a check (10 atoms, 384 k-points, spin-polarised): 4.6 min on 16 vCPUs (Intel Xeon).", "Together these used 6.6 vCPU-hours."]}}